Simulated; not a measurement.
{"material": "amorphous SiO₂/largely crystalline HfO₂ with an oxide layer of 75% Pm and 25% Pb", "family": "dipole layers between amorphous silica and largely crystalline hafnia", "design": {"dopant": "Pm", "codopant": "Pb", "share": 25}, "added_cations_1e14_per_cm2": {"Pb": 1.81, "Pm": 5.44}, "method": "Learned potentials made this structure. NEP89 quenched the two films, and PET-MAD relaxed them, and then, with every mass set to 25 u, melted the middle of the stack at 5000 K, held it at 3200 K for 4.5 ps, cooled it to 1400 K in 9 ps and then to 100 K, and relaxed it. r²SCAN in our DFT code at 500 eV (PAW, Γ point, dipole correction) then relaxed it for up to 12 steps, towards 0.12 eV/Å. Atoms tagged 0 stayed where the potentials put them, and those tagged 2 moved as one body. The undoped stacks' and crystalline oxides' values were calculated beforehand in our DFT code, with the same PAW files. A threshold shift is the vacuum step of a blank, which is the same stack with a layer of HfO₂, less this stack's. The learned potential is poor for open 4f shells, so it melted La in place of Pm, and only the DFT relaxation tells the two apart. There Pm is trivalent, with its 4f electrons held in the core, so their levels are left out of the gap.", "check_against_measurements": "This method missed its check: for six elements, differences between mean shifts were 0.32 V off, where 0.25 was allowed and predicting no change gives 0.44. That supports a large change's direction, and not its size. The other quantities are unchecked. No measured shift was compared for Pb. No measured shift was compared for Pm.", "limits": "There is no silicon channel, gate metal or fixed charge, and the layer was put at the interface by hand. The potentials have no explicit long-range electrostatics. PET-MAD's energies favour large dipoles more than r²SCAN's do, so it probably exaggerates differences between layers. The slab's free faces can set its gap. The melt's height is fixed by an assumed volume for each oxide, which the added thickness mostly repeats.", "note": "This is one small glass. Its step scatters from glass to glass by 0.6 to 1.2 V, depending on the layer, so only the mean of many is a prediction. A state's shares are as our DFT code divides it among the atoms, and another division would give other shares.", "caution": "Some of these results are doubtful; see the notes after them.", "zero_of_the_shifts": "The blank only adds HfO₂ to HfO₂, which should shift nothing, yet its vacuum step lies 0.26 ± 0.05 V from that of the stack with no layer, for an unknown cause. So the zero of these shifts is unsure by about that much, and those from the blank were mostly more negative than the measured ones.", "threshold_shift_of_all_cells_V": {"mean": -0.621, "standard_error": 0.069, "cells": 128, "mean_from_the_stack_with_no_layer": -0.356}, "r2SCAN": {"vacuum_step_hafnia_less_silica_eV": -1.173, "slab_gap_eV": 3.619, "highest_filled_state_shares": {"O": 0.94, "Si": 0.03, "Hf": 0.0, "Pm": 0.02, "Pb": 0.01}, "lowest_empty_state_shares": {"O": 0.45, "Si": 0.01, "Hf": 0.06, "Pm": 0.04, "Pb": 0.43}, "threshold_shift_V": -0.454, "largest_force_left_eV_per_angstrom": 0.06, "dopants": {"Pb": {"effective_coordination_number": 3.94, "oxygen_bond_angstrom": 2.369, "share_of_its_oxygens_on_Si": 0.38, "share_of_its_oxygens_on_Hf": 0.62}, "Pm": {"effective_coordination_number": 5.25, "oxygen_bond_angstrom": 2.346, "share_of_its_oxygens_on_Si": 0.54, "share_of_its_oxygens_on_Hf": 0.46}}, "Si_O_Si_bridges": 41, "oxygens_on_one_Si": 14, "O_O_bonds": 0}, "structure_from_the_learned_potentials": {"cell_angstrom": [10.5, 10.5, 29.0], "elements": "O O O Si O Si Si Si O O O O O O Si O Si Si O O O O O O Si O Si O O Si Si Si O Si O O O Si Si O O O O O O O O Si O O O Si O Si O O O O O O Si O Si O Si O Si O Si O Si O O O O O O O Hf O O O O O O Hf Hf Hf O Hf O Hf O O Hf O O O O O O O O O O Hf O O Hf O O O O Hf O Hf Hf O O O O Hf O Hf O O Hf O O O Hf Hf O O Hf Hf Hf Hf O Hf Hf O O Hf O O Pm O Pm O O Pm Pb O Pb O Pm Pm O O O O Pm", "tags": "1010001111111110011110001100010101011111001110111010111000000010011100001121121121221222111112221212112112221122111122222121122111112122222122211111111111111111111", "positions_angstrom": [[5.13, 7.657, 11.48], [4.009, 0.845, 5.656], [1.732, 1.55, 11.375], [4.506, 9.771, 5.771], [3.148, 3.468, 6.124], [2.521, 4.906, 6.72], [3.543, 5.211, 9.658], [9.36, 2.956, 9.195], [5.13, 9.346, 13.672], [1.129, 4.107, 11.874], [7.122, 2.944, 13.004], [0.768, 7.868, 9.992], [2.926, 6.612, 10.2], [7.412, 6.773, 10.665], [2.772, 0.268, 11.259], [4.399, 2.02, 8.016], [7.486, 9.611, 5.963], [4.818, 1.089, 9.327], [3.848, 0.71, 12.423], [3.39, 0.426, 9.8], [7.262, 8.958, 12.122], [7.993, 0.663, 5.821], [10.472, 0.589, 6.206], [8.596, 8.468, 5.548], [5.958, 8.238, 12.8], [9.96, 7.888, 16.301], [9.773, 7.464, 6.104], [3.448, 8.718, 5.06], [9.188, 4.302, 8.234], [4.317, 0.254, 13.96], [3.411, 1.947, 6.719], [1.998, 5.858, 16.958], [0.634, 7.739, 5.215], [1.542, 3.05, 10.722], [2.069, 1.305, 7.377], [3.028, 0.007, 14.861], [0.884, 5.112, 14.191], [8.352, 7.999, 11.305], [1.828, 5.21, 12.894], [8.692, 2.975, 10.706], [2.666, 6.396, 6.012], [0.243, 10.16, 8.601], [8.915, 8.776, 9.973], [1.69, 6.788, 12.388], [2.973, 3.774, 10.251], [9.349, 5.873, 6.031], [5.779, 10.233, 9.379], [1.961, 7.645, 11.031], [9.41, 7.611, 12.421], [8.902, 1.745, 8.1], [5.439, 2.096, 10.392], [9.834, 4.478, 6.745], [5.114, 5.322, 10.174], [8.62, 3.264, 12.404], [0.479, 2.912, 9.523], [1.863, 9.152, 6.9], [10.144, 7.732, 7.681], [6.03, 9.548, 5.19], [9.42, 3.087, 5.94], [0.948, 4.583, 6.894], [9.185, 1.55, 6.499], [3.348, 5.159, 8.077], [5.844, 6.802, 10.256], [7.209, 9.273, 7.525], [2.166, 7.961, 5.786], [8.902, 4.779, 12.806], [10.239, 8.653, 9.033], [9.609, 2.277, 13.339], [1.078, 0.036, 7.262], [4.611, 9.432, 7.369], [5.838, 8.989, 8.324], [5.655, 7.423, 8.712], [0.37, 2.467, 18.161], [0.742, 6.012, 18.038], [1.607, 4.298, 23.888], [5.765, 2.374, 18.2], [8.268, 7.823, 19.973], [4.046, 0.788, 23.937], [9.388, 0.796, 17.789], [2.985, 4.318, 19.89], [1.642, 2.551, 21.931], [8.319, 2.657, 17.992], [1.606, 0.798, 23.884], [6.859, 7.792, 23.888], [3.024, 0.764, 20.174], [5.484, 4.292, 22.414], [0.235, 4.294, 22.412], [8.152, 6.041, 23.512], [5.699, 4.121, 20.189], [7.13, 2.506, 19.774], [9.496, 4.218, 16.234], [1.894, 6.039, 19.878], [5.747, 7.91, 20.268], [4.049, 4.29, 23.938], [5.483, 0.79, 22.415], [9.296, 0.793, 23.94], [2.987, 7.787, 19.95], [1.644, 9.542, 21.93], [8.378, 9.392, 18.018], [9.299, 4.292, 23.938], [4.879, 7.849, 16.562], [0.417, 9.662, 18.26], [9.615, 2.545, 22.122], [0.56, 0.814, 20.318], [8.597, 6.055, 18.22], [8.15, 9.54, 23.513], [9.62, 9.546, 22.124], [4.367, 2.54, 22.125], [7.186, 9.551, 19.817], [0.455, 4.324, 20.139], [6.894, 6.043, 21.929], [9.618, 6.043, 22.119], [0.462, 7.741, 20.138], [4.524, 4.18, 18.459], [5.764, 9.643, 18.296], [9.624, 4.232, 18.359], [8.149, 2.542, 23.515], [4.368, 9.539, 22.122], [6.895, 9.537, 21.931], [6.858, 4.294, 23.885], [1.608, 7.791, 23.882], [4.387, 0.78, 18.749], [1.644, 6.039, 21.926], [9.686, 7.815, 18.332], [8.248, 4.245, 19.941], [4.369, 6.04, 22.122], [0.232, 0.796, 22.414], [5.758, 0.798, 20.296], [0.072, 0.708, 15.958], [5.238, 4.366, 16.436], [1.751, 9.611, 19.83], [1.745, 2.5, 19.75], [9.3, 7.791, 23.934], [8.293, 0.786, 19.688], [0.235, 7.792, 22.41], [5.487, 7.79, 22.415], [2.899, 6.04, 23.51], [2.898, 2.542, 23.513], [4.048, 7.79, 23.938], [7.207, 6.054, 19.818], [2.9, 9.539, 23.512], [6.892, 2.541, 21.932], [6.855, 0.791, 23.885], [4.538, 7.823, 18.576], [2.369, 9.195, 11.48], [3.255, 2.414, 18.264], [1.619, 9.302, 16.183], [7.978, 0.808, 16.164], [9.395, 6.316, 14.329], [3.244, 6.08, 18.057], [6.289, 7.052, 13.853], [5.012, 3.023, 12.281], [9.139, 0.262, 14.186], [3.15, 9.644, 18.163], [6.823, 9.051, 16.226], [3.382, 4.824, 13.199], [6.898, 2.841, 15.912], [0.715, 3.024, 15.383], [5.254, 1.478, 14.446], [2.247, 4.377, 16.456], [2.213, 7.001, 15.86], [5.694, 6.056, 18.533], [4.483, 6.115, 15.145]]}, "structure_after_r2SCAN": {"cell_angstrom": [10.5, 10.5, 29.0], "elements": "O O O Si O Si Si Si O O O O O O Si O Si Si O O O O O O Si O Si O O Si Si Si O Si O O O Si Si O O O O O O O O Si O O O Si O Si O O O O O O Si O Si O Si O Si O Si O Si O O O O O O O Hf O O O O O O Hf Hf Hf O Hf O Hf O O Hf O O O O O O O O O O Hf O O Hf O O O O Hf O Hf Hf O O O O Hf O Hf O O Hf O O O Hf Hf O O Hf Hf Hf Hf O Hf Hf O O Hf O O Pm O Pm O O Pm Pb O Pb O Pm Pm O O O O Pm", "tags": "1010001111111110011110001100010101011111001110111010111000000010011100001121121121221222111112221212112112221122111122222121122111112122222122211111111111111111111", "positions_angstrom": [[5.038, 7.648, 11.339], [4.009, 0.845, 5.656], [1.627, 1.509, 11.261], [4.506, 9.771, 5.771], [3.148, 3.468, 6.124], [2.521, 4.906, 6.72], [3.522, 5.162, 9.657], [9.34, 2.944, 9.149], [5.06, 9.366, 13.444], [1.015, 4.12, 11.688], [7.024, 2.991, 12.899], [0.745, 7.851, 9.939], [2.882, 6.556, 10.175], [7.377, 6.742, 10.62], [2.691, 0.254, 11.132], [4.399, 2.02, 8.016], [7.486, 9.611, 5.963], [4.804, 1.073, 9.311], [3.766, 0.762, 12.258], [3.351, 0.391, 9.695], [7.189, 8.983, 11.944], [7.993, 0.663, 5.821], [10.472, 0.589, 6.206], [8.596, 8.468, 5.548], [5.895, 8.254, 12.596], [9.83, 7.849, 15.725], [9.773, 7.464, 6.104], [3.448, 8.718, 5.06], [9.188, 4.302, 8.234], [4.227, 0.252, 13.763], [3.411, 1.947, 6.719], [1.853, 5.756, 16.293], [0.634, 7.739, 5.215], [1.495, 3.02, 10.617], [2.069, 1.305, 7.377], [2.942, -0.01, 14.637], [0.702, 5.05, 13.996], [8.309, 7.983, 11.226], [1.694, 5.188, 12.741], [8.607, 2.9, 10.594], [2.666, 6.396, 6.012], [0.243, 10.16, 8.601], [8.878, 8.767, 9.907], [1.609, 6.78, 12.311], [2.962, 3.704, 10.207], [9.349, 5.873, 6.031], [5.768, 10.222, 9.383], [1.928, 7.625, 10.972], [9.345, 7.648, 12.368], [8.902, 1.745, 8.1], [5.4, 2.076, 10.381], [9.834, 4.478, 6.745], [5.095, 5.274, 10.15], [8.511, 3.304, 12.228], [0.46, 2.878, 9.41], [1.863, 9.152, 6.9], [10.144, 7.732, 7.681], [6.03, 9.548, 5.19], [9.42, 3.087, 5.94], [0.948, 4.583, 6.894], [9.185, 1.55, 6.499], [3.348, 5.159, 8.077], [5.822, 6.751, 10.2], [7.209, 9.273, 7.525], [2.166, 7.961, 5.786], [8.75, 4.843, 12.449], [10.219, 8.66, 9.011], [9.53, 2.349, 13.136], [1.078, 0.036, 7.262], [4.611, 9.432, 7.369], [5.838, 8.989, 8.324], [5.655, 7.423, 8.712], [0.201, 2.496, 17.448], [0.549, 5.862, 17.327], [1.321, 4.214, 23.191], [5.554, 2.27, 17.492], [8.018, 7.743, 19.336], [3.76, 0.705, 23.241], [9.245, 0.695, 17.253], [2.718, 4.22, 19.175], [1.356, 2.468, 21.234], [8.148, 2.556, 17.449], [1.32, 0.714, 23.187], [6.573, 7.709, 23.192], [2.779, 0.683, 19.478], [5.198, 4.208, 21.718], [-0.051, 4.211, 21.715], [7.866, 5.958, 22.815], [5.402, 4.019, 19.482], [6.856, 2.434, 19.113], [9.159, 4.121, 15.655], [1.666, 5.95, 19.196], [5.503, 7.827, 19.597], [3.763, 4.207, 23.242], [5.197, 0.707, 21.719], [9.01, 0.71, 23.243], [2.74, 7.709, 19.326], [1.358, 9.459, 21.233], [8.224, 9.336, 17.444], [9.013, 4.209, 23.241], [4.708, 7.841, 15.959], [0.256, 9.53, 17.626], [9.329, 2.462, 21.425], [0.277, 0.752, 19.566], [8.371, 6.004, 17.559], [7.864, 9.457, 22.817], [9.334, 9.462, 21.428], [4.081, 2.457, 21.428], [6.955, 9.487, 19.165], [0.188, 4.256, 19.488], [6.608, 5.96, 21.232], [9.332, 5.96, 21.422], [0.211, 7.62, 19.466], [4.27, 4.06, 17.701], [5.569, 9.589, 17.641], [9.36, 4.189, 17.784], [7.863, 2.459, 22.818], [4.082, 9.456, 21.425], [6.609, 9.454, 21.234], [6.572, 4.211, 23.188], [1.322, 7.708, 23.185], [4.168, 0.687, 18.043], [1.358, 5.956, 21.229], [9.474, 7.745, 17.74], [7.961, 4.201, 19.31], [4.083, 5.957, 21.425], [-0.054, 0.713, 21.718], [5.482, 0.733, 19.616], [0.034, 0.608, 15.442], [5.164, 4.303, 15.784], [1.567, 9.521, 19.168], [1.535, 2.426, 19.061], [9.014, 7.707, 23.238], [8.032, 0.712, 19.096], [-0.051, 7.708, 21.713], [5.201, 7.706, 21.718], [2.613, 5.956, 22.814], [2.612, 2.459, 22.816], [3.762, 7.706, 23.242], [6.94, 5.998, 19.139], [2.614, 9.456, 22.816], [6.606, 2.458, 21.235], [6.569, 0.708, 23.188], [4.305, 7.75, 17.93], [2.325, 9.184, 11.422], [3.033, 2.3, 17.585], [1.429, 9.179, 15.645], [7.943, 0.742, 15.608], [9.221, 6.192, 14.121], [3.04, 6.047, 17.442], [6.25, 7.04, 13.61], [4.896, 2.966, 12.231], [9.114, 0.191, 13.683], [2.942, 9.516, 17.515], [6.66, 8.988, 15.619], [3.255, 4.765, 12.967], [6.869, 2.769, 15.398], [0.501, 2.93, 15.054], [5.17, 1.473, 14.218], [2.26, 4.257, 15.924], [2.131, 6.944, 15.255], [5.465, 5.983, 17.842], [4.406, 6.062, 14.676]]}, "notes_on_the_results": {"known_limit": "Where our DFT code holds a lanthanide's 4f shell in the core, it uses pslibrary's PAW files with an added f projector. That projector was set by agreement with VASP, so a repeat in VASP isn't wholly independent. "}, "run_times": ["melt and quench of 2 cells with the learned potential PET-MAD, 64 runs (163 atoms): 2,333 to 4,987 s each on 4 vCPUs (AMD EPYC, Intel Xeon).", "r²SCAN relaxation in our DFT code, 128 runs (163 atoms): 156 to 1,598 s each on 16 vCPUs (AMD EPYC, Intel Xeon).", "HSE06 single point in our DFT code, 4 runs (163 atoms): 1,265 to 1,348 s each on 16 vCPUs (AMD EPYC, Intel Xeon)."]}